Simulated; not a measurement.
{"formula": "CuAuF6", "space_group": "P2_1/c", "property": "electric field gradients and quadrupole couplings", "method": {"name": "r²SCAN+U (U = 3 eV on Cu)", "program": "dft", "known_error": "These runs use the DFT code's usual PAW data, as the ground state did."}, "notes": ["The gradients are for atoms at rest. Vzz is the tensor's principal value of largest size. A coupling is the size of eQVzz/h, for the isotope's tabulated quadrupole moment Q (Stone, IAEA, INDC(NDS)-0833, 2021). A site's number counts its element's sites in the structure's order.", "Spin–orbit coupling is left out, which can move the gradients at and beside Au. In our tests it moved some heavy elements' by next to nothing, and Bi's in Bi₂Se₃ by over half.", "The gradients are those of the magnetic state, whose order, uneven filling of the orbitals or slight distortion can give a site a gradient or an asymmetry that the structure's symmetry forbids. Where it makes a site's atoms differ, the largest is given. An NQR line leaves out the hyperfine field of that order, which would split it.", "The remaining notes are on the crystal's structure and ground state.", "r²SCAN+U can choose the wrong magnetic order, or give one to a crystal that really has none.", "Where Cu is beyond divalent, the gap and the moments can be false: r²SCAN with a U gave both to LaCuO₃, whose films are paramagnetic metals (Wang et al., arXiv:2504.07369, 2025)."], "caution": "The crystal's structure or ground state is in some doubt; see the notes after the results.", "structure": {"cell": {"a": 5.208, "b": 5.378, "c": 9.383, "beta": 125.91}, "sites": [["Cu", "2a", 0, 0, 0], ["Au", "2d", 0.5, 0, 0.5], ["F", "4e", 0.1333, 0.046, 0.2582], ["F", "4e", 0.2252, 0.7064, 0.0634], ["F", "4e", 0.3971, 0.1902, 0.0637]], "relaxed_in": "r²SCAN+U (U = 3 eV on Cu)", "starting_structure": "a calculated one from the Alexandria database"}, "values": {"sites": {"Cu": {"Vzz_1e21_V_per_m2": 23.3, "asymmetry": 0.2, "isotope": "63Cu", "quadrupole_coupling_size_MHz": 124, "highest_NQR_line_MHz": 62.2}, "Au": {"Vzz_1e21_V_per_m2": -16.6, "asymmetry": 0.08, "Vzz_axis": "towards a neighbouring F", "isotope": "197Au", "quadrupole_coupling_size_MHz": 219, "highest_NQR_line_MHz": 110}, "F1": {"Vzz_1e21_V_per_m2": 26.0, "asymmetry": 0.15}, "F2": {"Vzz_1e21_V_per_m2": 19.0, "asymmetry": 0.33}, "F3": {"Vzz_1e21_V_per_m2": 25.5, "asymmetry": 0.18}}}, "ground_state": {"method": "r²SCAN+U", "program": "dft", "energy_above_hull_meV_per_atom": 34, "magnetic_order": "ferrimagnetic"}, "notes_on_the_results": {"notes": ["Among the atoms of Au, Vzz lies along 2 different directions.", "By Löwdin's projections in the DFT code, Au's d orbitals hold 8.51 electrons, and dxy + dx²−y² − (dxz + dyz)/2 − dz² is −0.41, with z along the axis of Vzz. These counts move charge from anions to cations, so they compare only between sites with like neighbours, and to about 0.03 electron. A positive imbalance makes Vzz more positive, but uneven p orbitals, which aren't counted, often outweigh it.", "The gradient at Au is less sure than the known error says. Those of linear gold(I) were 11 to 38% too small, and those of square-planar gold(III) up to 1.9 mm/s off, most of all where the measured one is near zero.", "The remaining notes are on the crystal's structure and ground state.", "Another structure of this formula, one from OQMD in space group P-1, lies 6 meV per atom below the crystal.", "The electrons with a U may settle in several states, and this is the lowest that a search found in this cell.", "The crystal has moments on Au, which has no U, and in our tests on such compounds the gap in r²SCAN+U was typically a third of HSE06's."]}, "run_times": {"this_property": ["r²SCAN+U single point with electric field gradients (16 atoms, 200 k-points, spin-polarised): 2.2 min on 4 vCPUs (Intel Xeon).", "r²SCAN+U single point (16 atoms, 200 k-points, spin-polarised): 36 s on 16 vCPUs (AMD EPYC).", "Together these used 19 vCPU-minutes."]}}